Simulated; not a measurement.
{"formula": "Lu5GaS9", "space_group": "P-1", "property": "point defect", "of": {"defect": "Ga on S's site", "site": ["S", "2i", 0.3493, 0.6766, 0.2794]}, "method": {"name": "HSE06 supercell at one k-point, with the atoms held where r²SCAN left them after a search in PBEsol, and corrected for its size", "program": "VASP 6.6.1, with our DFT code for the band gap and the permittivities, and pydefect 0.10.1 for the correction"}, "notes": ["VASP then ran HSE06 on six of the defect's structures and on the perfect cell, with the atoms held. Those are the states that were stable in r²SCAN or might become so, and the hybrid hasn't tested any other charge. The valence-band top is the perfect cell's highest level, moved by r²SCAN's step from its k-point to the true top, and the gap of 2.8 eV is HSE06's by our DFT code.", "The remaining notes are on the crystal's structure and ground state.", "The gap in r²SCAN is typically 20 to 30% too narrow, by our tests."], "caution": "Some of these results are doubtful; see the notes after them.", "values": {"host_band_gap_eV": 2.76, "stable_charges": null, "transition_levels": [{"charges": "+3/+2", "above_valence_band_eV": 1.07, "below_conduction_band_eV": 1.68}, {"charges": "+2/+1", "above_valence_band_eV": 1.34, "below_conduction_band_eV": 1.42}, {"charges": "+1/0", "above_valence_band_eV": null, "below_conduction_band_eV": null}, {"charges": "0/-1", "above_valence_band_eV": null, "below_conduction_band_eV": null}]}, "structure": {"cell": {"a": 7.745, "b": 10.045, "c": 10.147, "alpha": 106.29, "beta": 100.27, "gamma": 101.86}, "sites": [["Lu", "2i", 0.0358, 0.1891, 0.4565], ["Lu", "2i", 0.1375, 0.8537, 0.2227], ["Lu", "2i", 0.2486, 0.4896, 0.0101], ["Lu", "2i", 0.3097, 0.8218, 0.8782], ["Lu", "2i", 0.361, 0.1575, 0.7668], ["Ga", "2i", 0.3772, 0.5978, 0.4747], ["S", "2i", 0.0484, 0.6678, 0.9572], ["S", "2i", 0.0869, 0.9819, 0.8147], ["S", "2i", 0.1396, 0.3217, 0.7359], ["S", "2i", 0.1884, 0.6634, 0.6097], ["S", "2i", 0.2324, 0.0038, 0.4942], ["S", "2i", 0.3258, 0.3508, 0.3996], ["S", "2i", 0.3493, 0.6766, 0.2794], ["S", "2i", 0.418, 0.9923, 0.1545], ["S", "2i", 0.4801, 0.3338, 0.0393]], "relaxed_in": "r²SCAN", "starting_structure": "a measured one from the Crystallography Open Database"}, "ground_state": {"method": "r²SCAN", "program": "our DFT code", "energy_above_hull_meV_per_atom": 0, "magnetic_order": "none"}, "notes_on_the_results": {"notes": ["Charges from +3 to −3 were calculated, in a supercell of 60 atoms whose images lie 11.4 Å apart. There, at one mean-value k-point, away from Γ, VASP relaxed 26 defect structures with PBEsol, and then, with r²SCAN, the best at each charge that the defect held. A relaxation stops, often at its first step in the second functional, once it is predicted to gain under 4 meV more in the first or 8 meV in the second, and that gain is counted. One that runs out of steps may have up to 50 meV left. The size correction (after Kumagai and Oba) uses a static permittivity of 12.2 to 13.5 by axis. Of three sites it is on the one that is lowest at a charge of −3, by 0.93 and 0.94 eV in PBEsol. Its other charges were started only there, and on another site its levels may differ. Of the nine sites that S has, only three were calculated.", "As the Fermi level rises through the gap, the defect's charge seems to go from +3 to +2, then +1, then 0, then −1. (+3/+2) lies 1.07 eV above the valence-band top and 1.68 eV below the conduction-band bottom. (+2/+1) lies 1.34 eV above the valence-band top and 1.42 eV below the conduction-band bottom. (+1/0) isn't settled: at a charge of 0, the study in r²SCAN, with self-interaction taken out, traps its electron, and the hybrid binds it less than that study does, and by under 0.6 eV if at all, on a structure from that study. Whatever that state's energy, the charges +1 and −1 cross 2.52 eV above the valence-band top and 0.24 eV below the conduction-band bottom, so the donor level is at least that deep. (0/−1) isn't settled: at a charge of 0, the study in r²SCAN, with self-interaction taken out, traps its electron, and the hybrid binds it less than that study does, and by under 0.6 eV if at all, on a structure from that study. The charge of −1 may not be stable at all, since the state at a charge of 0 may lie lower.", "Counting from the valence-band top, the study from r²SCAN's energies, in the same gap, has (+3/+2) at 0.95 eV; (+2/+1) at 1.31 eV; (+1/0) at 2.30 eV; (0/−1) at 2.45 eV. That study's energy at a charge of 0 isn't plain r²SCAN's, whose self-interaction tends to spread a carrier. The trapped electron's energy is taken from its orbital, as calculated in the same structure without that carrier. Not all of that study's levels are settled.", "At a charge of −1, with two unpaired electrons and 44% of the atoms' spin on one Ga, it has 1 Ga at 2.35 Å and 3 Lu at 2.82 to 2.86 Å, where S had 1 Ga at 2.32 Å and 3 Lu at 2.70 to 2.76 Å. At a charge of +1, it has 1 Ga at 2.42 Å, 2 S at 2.57 Å and 2 Lu at 2.89 to 2.95 Å, where S had 1 Ga at 2.32 Å and 3 Lu at 2.70 to 2.76 Å (of which 1 Lu is now 4.28 Å away), and lies 1.4 Å off the site. At a charge of +2, with one unpaired electron and 50% of the atoms' spin on two Ga, it has 2 S at 2.44 Å and 1 Ga at 2.50 Å, where S had 1 Ga at 2.32 Å and 3 Lu at 2.70 to 2.76 Å (of which 3 Lu are now 3.03 to 4.59 Å away), and lies 1.7 Å off the site. At a charge of +3, it has 3 S at 2.48 to 2.54 Å and 1 Ga at 2.56 Å, where S had 1 Ga at 2.32 Å and 3 Lu at 2.70 to 2.76 Å (of which 3 Lu are now 3.76 to 5.54 Å away), and lies 2.6 Å off the site.", "With self-interaction taken out, the study in r²SCAN traps an electron 0.45 eV from the conduction-band bottom, at a charge of 0. Methods can differ by half an eV or more on such a carrier, even on one structure.", "These further numbers aren't settled. A state at a charge of 0 isn't counted, since a carrier is bound less than in r²SCAN with its self-interaction taken out. If it is counted, then by HSE06's own states, at +3, +2, +1, 0 and −1, (+1/0) lies 0.24 eV below the conduction-band bottom, and (0/−1) lies 0.23 eV below the conduction-band bottom.", "No charge more positive than +3 was calculated, though it may reach one, so a level may be missing. Each charge's spin was chosen at a k-point that splits degenerate levels, and in PBEsol unless another came close there, so a higher one may be the true one. At a charge of +3 it has moved so far that it is really an interstitial beside a vacancy. Only the nearest neighbours are listed, so longer bonds may be left out.", "The study in r²SCAN has these doubts, which the hybrid hasn't tested. A separate search, for the crystal's doping limits, found this defect lower, with a formation energy at the valence-band top of −1.11 eV at a charge of +5 and −0.53 eV at +3, though perhaps on another site. So a stable charge or a level may be missing or wrong here.", "HSE06 often makes so wide a gap too narrow, by a few tenths of an eV or, in the widest, by over 2 eV, so levels may lie further from one edge or both than is given, and one just inside the true gap may be missed."], "on_the_method": {"known_error": "This sort of defect wasn't checked systematically, but donors' levels deeper than 0.1 eV were 0.3 eV from measured ones on average, and anion vacancies' 0.5 eV."}}, "run_times": {"this_property": ["Our DFT code, r²SCAN single point (30 atoms, 12 k-points): 46 s on 4 vCPUs (Intel Xeon).", "Our DFT code, HSE06 single point (30 atoms, 12 k-points): 3.4 min on 32 vCPUs (Intel Xeon).", "Our DFT code, r²SCAN single point with band energies (30 atoms, 36 k-points, bands at 4 k-points): 12 s on 16 vCPUs (AMD EPYC).", "Our DFT code, r²SCAN DFPT Γ-point phonons, permittivity and Born charges with their ground state (30 atoms, 36 k-points, further k-points of its own for the field's response): 5.4 min on 16 vCPUs (AMD EPYC).", "pydefect, finite-size charge corrections, 36 runs: 1 to 4 s each on 4 vCPUs, summing to 85 s.", "Its runs, timed or not, include those on the perfect crystal, and the semilocal search for the defect's structures."]}}